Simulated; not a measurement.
{"formula": "CuAlO2", "space_group": "P6_3/mmc", "property": "point defect", "of": {"defect": "O vacancy"}, "method": {"name": "HSE06 supercell at one k-point, with the atoms held where r²SCAN left them after a search in PBEsol, and corrected for its size", "program": "VASP 6.6.1, with our DFT code for the band gap and the permittivities, and pydefect 0.10.1 for the correction", "known_error": "Seven anion vacancies' levels were 0.5 eV from measured ones on average."}, "notes": ["Charges from +2 to 0 were calculated, in a supercell of 96 atoms whose images lie 9.9 Å apart. There, at one mean-value k-point, away from Γ, VASP relaxed seven defect structures with PBEsol, and then, with r²SCAN, the best at each charge that the defect held. A relaxation stops, often at its first step in the second functional, once it is predicted to gain under 4 meV more in the first or 8 meV in the second, and that gain is counted. One that runs out of steps may have up to 50 meV left. The size correction (after Kumagai and Oba) uses a static permittivity of 6.7 to 10.2 by axis.", "The remaining notes are on the crystal's structure and ground state.", "r²SCAN puts Cu's and Ag's filled d levels too high, so such a compound's gap is typically 0.8 to 1.5 eV too narrow, and can close."], "caution": "Some of these results are doubtful; see the notes after them.", "structure": {"cell": {"a": 2.845, "c": 11.295}, "sites": [["Cu", "2c", "1/3", "2/3", 0.25], ["Al", "2a", 0, 0, 0], ["O", "4f", "1/3", "2/3", 0.0853]], "relaxed_in": "r²SCAN", "starting_structure": "a measured one from the Crystallography Open Database"}, "values": {"host_band_gap_eV": 3.49, "stable_charges": [2, 1, 0], "further_charges_may_be_stable": true, "transition_levels": [{"charges": "+2/+1", "above_valence_band_eV": 0.29, "below_conduction_band_eV": 3.2}, {"charges": "+1/0", "above_valence_band_eV": 0.96, "below_conduction_band_eV": 2.54}]}, "ground_state": {"method": "r²SCAN", "program": "our DFT code", "energy_above_hull_meV_per_atom": 0, "magnetic_order": "none"}, "notes_on_the_results": {"notes": ["VASP then ran HSE06 on three of the defect's structures and on the perfect cell, with the atoms held. Those are the states that were stable in r²SCAN or might become so, and the hybrid hasn't tested any other charge. The valence-band top is the perfect cell's highest level, moved by r²SCAN's step from its k-point to the true top, and the gap of 3.5 eV is HSE06's by our DFT code.", "As the Fermi level rises through the gap, the defect's charge goes from +2 to +1, then 0. (+2/+1) lies 0.29 eV above the valence-band top and 3.20 eV below the conduction-band bottom. (+1/0) lies 0.96 eV above the valence-band top and 2.54 eV below the conduction-band bottom. No negative state was found to be stable in the gap.", "Counting from the valence-band top, the study from r²SCAN's energies, in the same gap, has (+2/+1) at 0.53 eV; (+1/0) at 1.10 eV.", "At a charge of +2, its nearest Cu (at first 1.86 Å away) moves by under 0.05 Å on average, and its 3 nearest Al (at first 1.90 Å away) move about 0.2 Å outwards. At a charge of +1, with one unpaired electron and 32% of the atoms' spin on three Cu, its nearest Cu (at first 1.86 Å away) moves about 0.15 Å inwards, and its 3 nearest Al (at first 1.90 Å away) move about 0.1 Å outwards. At a charge of 0, its nearest Cu (at first 1.86 Å away) moves about 0.35 Å inwards, and its 3 nearest Al (at first 1.90 Å away) move by under 0.05 Å on average.", "No run was made at a negative charge, since the search stops where PBEsol shows no level of the defect's own for more electrons, so such a state isn't ruled out. That near the valence-band top, and at so high a charge, (+2/+1) may not lie in the gap at all, given the error of the correction for the cell's size.", "HSE06 often makes so wide a gap too narrow, by a few tenths of an eV or, in the widest, by over 2 eV, so levels may lie further from one edge or both than is given, and one just inside the true gap may be missed."]}, "run_times": {"this_property": ["Our DFT code, r²SCAN single point (8 atoms, 128 k-points): 3 s on 4 vCPUs (AMD EPYC 9R45).", "Our DFT code, HSE06 single point with band energies (8 atoms, 128 k-points, bands at 4 k-points): 19 s on 16 vCPUs (Intel Xeon).", "Our DFT code, r²SCAN single point with band energies (8 atoms, 300 k-points, bands at 4 k-points): 5 s on 4 vCPUs (Intel Xeon 6975P-C).", "Our DFT code, r²SCAN DFPT Γ-point phonons, permittivity and Born charges with their ground state (8 atoms, 300 k-points, further k-points of its own for the field's response): 28 s on 4 vCPUs (AMD EPYC 9R45).", "pydefect, finite-size charge corrections, 8 runs: 2 s each on 4 vCPUs, summing to 16 s.", "Its runs, timed or not, include those on the perfect crystal, and the semilocal search for the defect's structures."]}}